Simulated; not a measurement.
{"formula": "AgInTeS", "space_group": "Cc", "property": "point defect", "of": {"defect": "Te vacancy"}, "method": {"name": "r²SCAN+rVV10 supercell at one k-point, searched from several starting structures in PBEsol, corrected for its size, and set against HSE06's band edges", "program": "VASP 6.6.1, with our DFT code for the band edges and the permittivity, and pydefect 0.10.1 for the correction", "known_error": "Seven anion vacancies' levels were 0.6 eV from measured ones on average; formation energies were 0.5 eV off for Schottky and Frenkel pairs, nearly all in halides, and a like calculation of neutral oxygen vacancies was 0.8 eV off."}, "notes": ["Charges from +2 to −2 were calculated, in a supercell of 48 atoms whose images lie 11.4 Å apart. There, at one mean-value k-point, away from Γ, VASP relaxed 14 defect structures with PBEsol, and then, with r²SCAN+rVV10, the best at each charge that the defect held. A relaxation stops, often at its first step in the second functional, once it is predicted to gain under 4 meV more in the first or 8 meV in the second, and that gain is counted. One that runs out of steps may have up to 50 meV left. The size correction (after Kumagai and Oba) uses a static permittivity of 10.8 to 12.1 by axis.", "The remaining notes are on the crystal's structure and ground state.", "r²SCAN+rVV10 puts Cu's and Ag's filled d levels too high, so such a compound's gap is typically 0.6 to 1.1 eV too narrow, and can close."], "caution": "Some of these results are doubtful; see the notes after them.", "values": {"host_band_gap_eV": 1.15, "stable_charges": [2, 0], "transition_levels": [{"charges": "+2/0", "above_valence_band_eV": 0.18, "below_conduction_band_eV": 0.97}], "formation_energy_with_fermi_level_at_valence_band_top_eV": {"+2": 1.27, "0": 1.64, "-1": 3.06, "-2": 4.06}, "formation_energy_with_fermi_level_in_mid_gap_eV": 1.64, "growth_for_these_energies": {"favours_the_defect": "most", "chemical_potentials_from_elements_at_0_K_eV": {"Te": -0.24}, "in_equilibrium_with": ["the phases into which the crystal would decompose, in its place", "elemental Ag", "solid Ag₂Te from the Materials Project"]}, "opposite_growth": {"chemical_potentials_from_elements_at_0_K_eV": {"Te": 0.0}, "in_equilibrium_with": ["the phases into which the crystal would decompose, in its place", "elemental Te"], "adds_to_formation_energy_eV": 0.24}}, "structure": {"cell": {"a": 8.691, "b": 8.729, "c": 7.32, "beta": 124.99}, "sites": [["Ag", "4a", 0, 0.1568, 0], ["In", "4a", 0.0345, 0.3861, 0.5001], ["Te", "4a", 0.1433, 0.1172, 0.7469], ["S", "4a", 0.1464, 0.3856, 0.2531]], "relaxed_in": "r²SCAN+rVV10", "starting_structure": "a calculated one from the Open Quantum Materials Database"}, "ground_state": {"method": "r²SCAN+rVV10", "program": "our DFT code", "energy_above_hull_meV_per_atom": 34, "magnetic_order": "none"}, "repeats": [{"of": "the study of a defect", "report": ["With r²SCAN+rVV10, our DFT code recomputed the charge states that are stable or nearly so, on VASP's structures, with its own PAW files and elemental energies. The conditions of growth, the permittivity and HSE06's shift of the band edges weren't recomputed. Our DFT code's orbitals weren't examined, so VASP's runs decide which states count, and which of them move with a band edge. VASP's values are in brackets. Counting from the valence-band top, it has (+2/0) at 0.20 eV (0.18 eV). The defect's formation energy in mid-gap is 1.65 eV (1.64 eV).", "VASP finds no acceptor level, and the states that our DFT code repeated give none.", "The repeat doesn't remove any doubt that the notes give."], "run_times": {"this_calculation": ["Our DFT code, r²SCAN+rVV10 single point, 7 runs (1 k-point): from 24 s (48 atoms) to 58 s (47 atoms, spin-polarised, charged cell) on 4 vCPUs (Intel Xeon), summing to 4.3 min.", "pydefect, finite-size charge corrections, 5 runs: 3 s each on 4 vCPUs (AMD EPYC), summing to 15 s.", "Our DFT code, r²SCAN+rVV10 single point with band energies, 3 runs (8 atoms, 80 k-points): from 16 s (bands at 4 k-points) to 20 s (bands at 26 k-points) on 4 vCPUs (Intel Xeon), summing to 56 s.", "Together these used 22 vCPU-minutes."]}}], "notes_on_the_results": {"notes": ["Aligned by the mean electrostatic potential, HSE06's valence-band top lies 0.32 eV below r²SCAN+rVV10's, and its conduction-band bottom 0.19 eV above r²SCAN+rVV10's, whose gap is 0.64 eV with the supercell's settings. These values leave out spin–orbit coupling, which narrows the ground state's gap by 0.05 eV. Unless it is said below, a deep level stays put while those edges move, so its depth changes by that edge's shift.", "The level (+2/0) takes more than one electron at once (negative U), and there the charge +1 lies 0.76 eV higher with its electron self-trapped (and its self-interaction taken out). No negative state was found to be stable in the gap (though the crossing (0/−2) lies only 0.06 eV inside the conduction band).", "At a charge of +2, one In atom nearby moves 1.0 Å away from the site, and then has 2 S at 2.44 Å and 1 Te at 2.72 Å, while one other In atom moves 0.9 Å away from the site. At a charge of 0, its 2 nearest Ag (at first 2.78 to 2.82 Å away) move about 0.5 Å outwards, and its 2 nearest In (at first 2.78 Å away) move about 0.55 Å inwards.", "At a charge of −2 it or the atoms near it can rearrange, but the best such structure that was found misses being stable by 0.12 eV where it comes nearest: one Ag atom nearby moves 1.9 Å towards the site, and then has 2 In at 2.75 to 2.81 Å, 1 Ag at 2.84 Å and 1 Te at 2.92 Å, while one other Ag atom moves 1.5 Å.", "These energies put the crystal 34 meV per atom above its competing phases of other formulas, so it is taken as level with them, which narrows the chemical potentials' range or fixes them.", "That near the valence-band top, and at so high a charge, (+2/0) may not lie in the gap at all, given the error of the correction for the cell's size.", "These further numbers aren't settled. The distortion that traps the electron costs 0.32 eV, so that its light would peak at 0.62 eV.", "With the Fermi level at the valence-band top, the formation energy is 2.21 eV at a charge of +1. By these runs that charge is never stable.", "The level (+2/0) lies inside r²SCAN's own valence band, and would leave the gap if it moved with that edge to HSE06's. Only the nearest neighbours are listed, so longer bonds may be left out."]}, "run_times": {"this_property": ["Our DFT code, r²SCAN single point, 2 runs (8 atoms): 7 s (45 k-points) and 15 s (180 k-points) on 4 vCPUs (AMD EPYC).", "Our DFT code, r²SCAN single point with band energies (8 atoms, 5×5×5 k-mesh, bands at 171 k-points): 21 s on 16 vCPUs (AMD EPYC).", "Our DFT code, r²SCAN single point with band energies (8 atoms, 5×5×5 k-mesh, bands at 5 k-points): 23 s on 4 vCPUs (AMD EPYC).", "Our DFT code, HSE06 single point with band energies (8 atoms, 75 k-points, bands at 1 k-point): 2.2 min on 16 vCPUs (AMD EPYC).", "Our DFT code, HSE06 single point (8 atoms, 75 k-points): 1.8 min on 16 vCPUs (AMD EPYC).", "Our DFT code, r²SCAN single point with band energies (8 atoms, 80 k-points, bands at 4 k-points): 12 s on 4 vCPUs (AMD EPYC).", "Our DFT code, r²SCAN DFPT Γ-point phonons, permittivity and Born charges with their ground state (8 atoms, 180 k-points, further k-points of its own for the field's response): 2.6 min on 16 vCPUs (AMD EPYC).", "pydefect, finite-size charge corrections, 18 runs: 2 to 3 s each on 4 vCPUs, summing to 44 s.", "Its runs, timed or not, include those on the perfect crystal, and any on an element, but not those behind its hull of competing phases."]}}